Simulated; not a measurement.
{"formula": "La2Cu4AlSi3", "space_group": "P-4m2", "property": "Bader charges", "method": {"name": "r²SCAN, with Bader's analysis of the density", "program": "our DFT code", "known_error": "In our tests on over 100 crystals, our DFT code's and VASP's mean charges of an element differed by 0.01 e in the median, and by about 0.3 e at most, in perchlorates, where our DFT code's match a calculation with all the electrons."}, "notes": ["Sites are numbered by element in the order of the structure's list, and are given only where an element's atoms differ by 0.05 e or more.", "A Bader charge is not an oxidation state: in a salt it's usually smaller, and in an alloy it also counts how the atoms share the space.", "Our own script averages the atoms' charges, and gives any maximum of the density on a bond between two like atoms of a non-metal or metalloid to those atoms.", "Electrons between the atoms, as in an electride, count as an atom's unless the density has a maximum there."], "values": {"mean_charges_e": {"La": 1.5, "Cu": -0.68, "Al": 1.27, "Si": -0.51}, "charges_of_unlike_sites_e": {"Cu1": -0.31, "Cu2": -0.3, "Cu3": -1.06}, "mean_basin_volumes_Å3": {"La": 20.8, "Cu": 16.3, "Al": 10.4, "Si": 18.7}}, "structure": {"cell": {"a": 4.136, "c": 10.12}, "sites": [["La", "2g", 0, 0.5, 0.2417], ["Cu", "1a", 0, 0, 0], ["Cu", "1b", 0.5, 0.5, 0], ["Cu", "2g", 0, 0.5, 0.6333], ["Al", "1c", 0.5, 0.5, 0.5], ["Si", "1d", 0, 0, 0.5], ["Si", "2g", 0, 0.5, 0.874]], "relaxed_in": "r²SCAN", "starting_structure": "a calculated one from the Alexandria database"}, "ground_state": {"method": "r²SCAN", "program": "our DFT code", "energy_above_hull_meV_per_atom": 23, "magnetic_order": "none"}, "run_times": {"this_property": ["Our DFT code, r²SCAN single point with Bader charges (10 atoms, 486 k-points): 41 s on 4 vCPUs (AMD EPYC)."]}}